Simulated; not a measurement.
{"what": "Modifying a surface, as before an etch: added H, on bare RuAl(110)", "coverage": "24 H atoms in the cell, which is 23.9 per nm², or 3 for each (1×1) cell of the unreconstructed face", "series": "The coverage changes, through 1, 4, 8, 12, 16 and 24 in the cell.", "method": "Plane-wave PAW DFT in our DFT code, with a smooth cutoff centred on 570 eV, a Γ-centred 3×3 mesh, a dipole correction, and Gaussian smearing of 0.2 eV, extrapolated to zero. Slabs and gases were relaxed in r²SCAN+rVV10. RPBE and rev-vdW-DF2 are single points on the r²SCAN+rVV10 structures and lattice, and of those only rev-vdW-DF2 has dispersion. The cell keeps the untreated lattice, so a modified layer can be strained. Energies have no zero-point, thermal or spin–orbit terms, and none is a barrier. Each slab's energy had a search for lower electronic states, spin-polarised ones included. Each gas is the lowest of a few shapes, in each functional's own lowest spin, which needn't be the measured ground state.", "starting_surface": "Al₃₂Ru₃₂, over 100.2 Å². The slab was cut from the bulk crystal, with 4 atomic layers. The lowest 2 are held at the bulk's places. In r²SCAN+rVV10 this slab is slightly lower with weak magnetic moments, which may be an artefact of the functional.", "search": "Basin hopping with short anneals, on the learned potentials PET-MAD-XS and PET-MAD-S (1.6), which have no spin, tried 21,830 structures, with the added atoms on the surface, in its bonds and beneath it. The lowest structures with other added elements were also tried here, first on a learned potential. The surface's own atoms could move, but none was added or lost. A structure didn't count if a molecule had come off (but for a hydride that hydrogen bonds hold), if two like added atoms had bonded, if one lay among the held atoms, or if it stood over 6 Å above the starting top. DFT calculated 15 of them and relaxed 2, with PET-MAD-S choosing the optimiser's steps. The lowest in this cell needn't be the real surface's form, nor one that it can reach.", "known_errors": "This kind's check against measurements passed for structures, and missed for energies and levels. In r²SCAN+rVV10, 25 bond lengths of adatoms on metals, Si and Ge were off by a mean 1.3% (0.03 Å), and the commonest site was right in all 30 layers, though for I on Ni(100) the lowest structure was a rebuilt one, and not the measured overlayer. It overbound H, O, Cl and I on metals by a mean 12% of the bond to the free atom (0.41 eV in 14 cases, against a mark of 8%), and by 28% in the four with a halogen. On those 14, rev-vdW-DF2 erred by 12% and RPBE by 5%. They take the lowest calculated coverage, which can be below the measured one. In r²SCAN+rVV10, eight changes of a work function, ionisation energy or electron affinity were off by a mean 38% (0.51 eV, against a mark of 25%), and 11 of 12 measured signs were right. The largest error was 87% (2.6 eV), for O on diamond, where the search found a rebuilt layer that the real surface needn't have. Against nine measured enthalpies of reactions among main-group gases, the bare electronic energies were off by a mean 2% (0.16 eV) in r²SCAN+rVV10, 8% in RPBE, 5% in rev-vdW-DF2 and 2% in HSE06. Against four of tungsten's fluorides, which also lack spin–orbit coupling, r²SCAN+rVV10 overbound by a mean 7% (0.9 eV). Removal energies haven't been checked against measurements, and aren't etch rates. They can jump by several eV between coverages, with how well the hole heals. Of about 1,600 whose remaining atoms another calculation also reached, a fifth were over 10% lower with the rest in its lowest known form. RPBE's removal energies can be far below the others'. In one test each on Si, TiN and HfO₂, relaxing the slabs in RPBE at its own volume raised them by 1, 5 and 19% (up to 0.65 eV), which closed under a fifth of that difference. A second search, twice as hard and from another seed, ended over 0.05 eV a cell above or below the first in 3 of 78 plain overlayers, and in 33 of 76 rebuilt layers. Those 33 differed by a median 3% of the mean reaction energy (0.04 eV), and four by over 10%. On the same structures and one k-point, VASP differed from our DFT code by a mean 0.7% in both 173 reaction energies (0.01 eV) and 100 removal energies (0.03 eV).", "doubts": ["Some of these results are doubtful; see the notes after them."], "lowest_structure_in_r²SCAN+rVV10": "The added atoms lie on the surface, and break none of its back bonds.", "reaction_energies_eV (negative is downhill)": [{"reaction": "1/2 H₂(g) → H(surface)", "mean_from_the_starting_surface": {"r²SCAN+rVV10": -0.53, "RPBE": -0.28, "rev-vdW-DF2": -0.41}, "methods_on_its_sign": "they agree", "mean_from_16_to_24_in_the_cell": {"r²SCAN+rVV10": -0.28, "RPBE": -0.07, "rev-vdW-DF2": -0.18}}, {"reaction": "H(g) → H(surface)", "mean_from_the_starting_surface": {"r²SCAN+rVV10": -2.86, "RPBE": -2.57, "rev-vdW-DF2": -2.84}, "methods_on_its_sign": "they agree"}], "taking_off_an_atom": {"about": "The energy to take one atom of the surface into the gas, alone or with ligands from within 5 Å. PET-MAD-S ranked up to 12 unlike atoms that have enough within that reach, mostly with only their own and the nearest others, and DFT relaxed what the easiest of those left behind. That had no further search, so each value is an upper bound on its reaction's energy in this cell. A lone atom was taken from a modified site. Bonds and moves are net changes, since a like atom can drop into the hole. Only these products were tried.", "from_this_surface": [{"leaves_as": "RuH₂(g)", "its_unpaired_electrons_in_r²SCAN+rVV10": 2, "energy_eV": {"r²SCAN+rVV10": 6.37, "RPBE": 5.16, "rev-vdW-DF2": 6.36}, "methods_on_the_sign": "they agree", "bonds_cut": {"Al–Ru": 6, "Ru–H": 2}, "its_ligands": "It had 2 of its 2 ligands already.", "atoms_tried": 1, "largest_move_of_the_rest_Å": 0.67, "doubts": ["Some of these results are doubtful; see the notes after them."], "notes_on_the_results": {"doubts": ["It's magnetic in r²SCAN+rVV10 (3.4 μB over all atoms) but hardly or not at all in RPBE, so that may be r²SCAN's known excess of magnetism."]}}, {"leaves_as": "AlH₃(g)", "its_unpaired_electrons_in_r²SCAN+rVV10": 0, "energy_eV": {"r²SCAN+rVV10": 6.01, "RPBE": 4.59, "rev-vdW-DF2": 5.16}, "methods_on_the_sign": "they agree", "bonds_cut": {"Ru–H": 3, "Al–Ru": 6}, "its_ligands": "It had none of its 3 ligands, and took 3 from other atoms.", "atoms_tried": 2, "largest_move_of_the_rest_Å": 1.33, "doubts": ["Some of these results are doubtful; see the notes after them."], "notes_on_the_results": {"doubts": ["It's magnetic in r²SCAN+rVV10 (3.8 μB over all atoms) but hardly or not at all in RPBE, so that may be r²SCAN's known excess of magnetism.", "In r²SCAN+rVV10 the program warned of: unconfirmed state.", "In RPBE the program warned of: unconfirmed state.", "In rev-vdW-DF2 the program warned of: unconfirmed state."]}}], "from_the_starting_surface": [{"leaves_as": "Ru(g)", "its_unpaired_electrons_in_r²SCAN+rVV10": 4, "energy_eV": {"r²SCAN+rVV10": 7.37, "RPBE": 6.73, "rev-vdW-DF2": 7.73}, "methods_on_the_sign": "they agree", "bonds_cut": {"Al–Ru": 6}, "atoms_tried": 1, "largest_move_of_the_rest_Å": 0.07, "doubts": ["Some of these results are doubtful; see the notes after them."], "notes_on_the_results": {"doubts": ["It's magnetic in r²SCAN+rVV10 (4.3 μB over all atoms) but hardly or not at all in RPBE, so that may be r²SCAN's known excess of magnetism."]}}]}, "the_modified_layer": {"about": "All in r²SCAN+rVV10, as means over each group. For the surface's own atoms, two numbers are the values before and after the modification. Bonds are judged by distance. A back bond joins two of the starting surface's atoms, other than H and terminal groups, and counts as broken once it's 25% longer or another atom has gone into it. ICOHP (more negative for a stronger covalent bond, and not a bond energy) and the bond order ICOBI come from our DFT code's own, still provisional projection, and compare only between bonds of the same elements. Bader's charges are left out where their basins are in doubt. Löwdin's depend on the projection, and show only trends.", "added_atoms": [{"atoms": "16 H, bonded to 1 Ru", "height_over_those_Å": 1.28, "Bader_charge_e": -0.19, "Löwdin_charge_e": -0.05, "H–Ru": {"length_Å": 1.611, "ICOHP_eV": -3.16, "ICOBI": 0.56}}, {"atoms": "8 H, bonded to 2 Ru", "height_over_those_Å": 0.8, "Bader_charge_e": -0.24, "Löwdin_charge_e": 0.0, "H–Ru": {"length_Å": 1.748, "ICOHP_eV": -1.99, "ICOBI": 0.28}}], "lowest_and_highest_added_atom_over_the_starting_top_Å": [0.99, 1.47], "mean_distance_to_the_nearest_like_added_atom_Å": {"H": 1.83}, "the_surface's_atoms": [{"atoms": "8 Ru, bonded to 4 H of the added atoms", "rise_Å": 0.2, "Bader_charge_e": [-1.83, -1.14], "change_of_Löwdin_charge_e": 0.04, "size_of_the_Hirshfeld_moment_μB": [0.3, 0], "back_bonds_an_atom": {"before": 6.0, "kept": 6.0}, "kept_back_bonds": {"to": "Al", "length_Å": [2.577, 2.636], "ICOHP_eV": [-1.94, -1.56], "ICOBI": [0.367, 0.24]}}], "broken_back_bonds_in_the_cell": 0, "the_cell's_net_and_summed_absolute_moments_μB": {"before": [0.01, 6.2], "after": [2.97, 3.0], "note": "3.0 of that last sum lies on the held atoms at the slab's back, and not in the modified layer."}}, "levels_eV": {"work_function_before_and_after": {"r²SCAN+rVV10": [4.83, 4.73], "RPBE": [4.58, 4.51], "rev-vdW-DF2": [4.93, 4.79]}, "its_change": {"r²SCAN+rVV10": -0.1, "RPBE": -0.07, "rev-vdW-DF2": -0.14}}, "other_structures": {"others_that_r²SCAN+rVV10_relaxed_to_within_0.01_to_0.2_eV_a_cell": 0, "some_with_other_sites_or_bonds (which needn't be the next lowest)": [{"r²SCAN+rVV10_energy_above_this_one_eV_a_cell": 0.3, "added_atoms": "16 H bonded to 1 Ru; 7 H bonded to 2 Ru; 1 H bonded to 2 Al and 2 Ru, with at least one of those over 0.6 Å above it. Broken bonds of the surface's own: 0."}]}, "structure": {"about": "Relaxed in r²SCAN+rVV10, in Cartesian Å, and without its 32 deepest atoms.", "cell": [[11.907, 0.0, 0.0], [-5.954, 8.42, 0.0], [0.0, 0.0, 26.0]], "added": ["H -0.20 7.46 9.77", "H 2.78 3.25 9.77", "H 5.76 7.46 9.77", "H 8.73 3.25 9.77", "H 0.20 3.25 9.77", "H 3.18 7.46 9.77", "H -2.78 7.46 9.77", "H 6.15 3.25 9.77", "H 5.75 5.17 9.77", "H 8.73 0.97 9.76", "H 2.78 0.97 9.76", "H -0.20 5.18 9.76", "H -2.78 5.18 9.76", "H 0.20 0.97 9.76", "H 3.18 5.18 9.76", "H 6.15 0.97 9.76", "H 4.47 0.45 9.29", "H 1.49 4.66 9.29", "H 10.42 0.45 9.29", "H -1.49 3.76 9.29", "H -4.47 7.97 9.29", "H 7.44 4.66 9.29", "H 1.49 7.97 9.29", "H 4.47 3.76 9.29"], "others": ["Ru 0.00 4.21 8.49", "Ru 2.98 8.42 8.49", "Ru -2.98 8.42 8.49", "Ru 2.98 4.21 8.49", "Ru 5.95 4.21 8.49", "Ru -2.98 4.21 8.49", "Ru 5.95 0.00 8.49", "Ru 0.00 0.00 8.49", "Al 7.44 2.10 8.29", "Al 4.47 6.31 8.29", "Al 1.49 2.10 8.29", "Al -1.49 6.31 8.29", "Al 7.44 6.31 8.15", "Al 1.49 6.31 8.15", "Al 10.42 2.10 8.15", "Al 4.46 2.10 8.15", "Al 1.49 4.21 6.21", "Al 10.42 0.00 6.21", "Al 7.44 4.21 6.21", "Al 4.47 0.00 6.21", "Al -1.49 4.21 6.21", "Al 1.49 8.42 6.21", "Al -4.47 8.42 6.21", "Al 4.47 4.21 6.21", "Ru 5.97 2.11 6.20", "Ru 8.92 2.11 6.20", "Ru 0.01 2.11 6.20", "Ru 2.99 6.31 6.20", "Ru 5.94 6.31 6.20", "Ru -2.96 6.31 6.20", "Ru 2.96 2.11 6.20", "Ru -0.01 6.31 6.20"]}, "notes_on_the_results": {"doubts": ["It's magnetic in r²SCAN+rVV10 (3.0 μB over all atoms) but hardly or not at all in RPBE, so that may be r²SCAN's known excess of magnetism.", "Of the starting surface: It's magnetic in r²SCAN+rVV10 (6.2 μB over all atoms) but hardly or not at all in RPBE, so that may be r²SCAN's known excess of magnetism."]}, "run_times": ["r²SCAN+rVV10 relaxation of the starting surface in our DFT code, with other functionals' single points (64 atoms): 1,956 s on 16 vCPUs (AMD EPYC).", "r²SCAN+rVV10 relaxations of a gas in our DFT code, with other functionals' single points, 5 runs (1 to 4 atoms): 29 to 2,482 s each on 8 vCPUs (AMD EPYC, AMD EPYC 9755).", "relaxations with the treatment undone, on the learned potential PET-MAD-S (1.6): 14 s on 32 vCPUs (Intel Xeon).", "r²SCAN+rVV10 relaxations of the surfaces that products leave behind, in our DFT code, with other functionals' single points, 2 runs (63 to 85 atoms): 566 to 3,612 s each on 32 vCPUs (AMD EPYC, Intel Xeon).", "basin hopping on the learned potentials PET-MAD-XS and PET-MAD-S (1.6), 2 runs (88 atoms): 1,553 to 1,771 s each on 16 vCPUs (AMD EPYC, Intel Xeon).", "r²SCAN+rVV10 relaxations of a coverage's candidates in our DFT code, with other functionals' single points (88 atoms): 5,009 s on 32 vCPUs (AMD EPYC 9755).", "relaxations with a learned potential, and not DFT (88 atoms): 2 s on one shared H100.", "a look for atoms to remove, on the learned potential PET-MAD-S (1.6): 32 s on 32 vCPUs (AMD EPYC 9755)."]}